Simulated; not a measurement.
{"formula": "LaRh3Si2", "space_group": "Imma", "property": "plasma frequency and Fermi velocity", "method": {"name": "r²SCAN", "program": "Our DFT code and BoltzTraP2 26.3.1", "known_error": "In our tests on 28 metals, its plasma frequencies missed the measured ones by 13% in the median and were mostly too high, most of all in the magnets Fe and FeSn, at 1.7 and 2.6 times the measured."}, "notes": ["BoltzTraP2 interpolated the bands from 1269 irreducible k-points. The sums over the Fermi surface are at 300 K, without spin–orbit coupling. The plasma frequency is Drude's, unscreened. All electrons are taken to have one mean free path λ, which isn't calculated. Correlations that make electrons heavier are left out."], "values": {"plasma_frequency_eV": 2.64, "rms_fermi_velocity_1e5_m_per_s": 5.42, "resistivity_times_mean_free_path_1e-16_ohm_m2": 39.9, "lowest_plasma_frequency_eV": 2.03, "highest_plasma_frequency_eV": 3.34, "resistivity_times_mean_free_path_along_best_axis_1e-16_ohm_m2": 27.7, "resistivity_times_mean_free_path_along_worst_axis_1e-16_ohm_m2": 59.8}, "structure": {"cell": {"a": 7.143, "b": 9.804, "c": 5.628}, "sites": [["La", "4e", 0, 0.25, 0.7095], ["Rh", "4c", 0.25, 0.25, 0.25], ["Rh", "8f", 0.2838, 0, 0], ["Si", "8h", 0, 0.0776, 0.1975]], "relaxed_in": "r²SCAN", "starting_structure": "a calculated one from the Materials Project"}, "ground_state": {"method": "r²SCAN", "program": "our DFT code", "energy_above_hull_meV_per_atom": 0, "magnetic_order": "none"}, "notes_on_the_results": {"notes": ["The plasma frequency is 3.34 eV along a, 2.39 along b and 2.03 along c, with a root mean square of 2.64.", "The resistivity times λ is 27.7 × 10⁻¹⁶ Ω m² along a, 44.9 along b and 59.8 along c, with a harmonic mean of 39.9.", "The remaining notes are on the crystal's structure and ground state.", "An estimate puts this formula's other structure higher. It rests on a stored DFT result in ABINIT's r²SCAN, shifted by a fit to the scale of our DFT code's r²SCAN. Only the shift depends on a structure that a learned potential relaxed."]}, "run_times": {"this_property": ["Our DFT code, r²SCAN single point with band energies, 8 runs (12 atoms, 240 k-points): from 9 s (bands at 188 k-points) to 22 s (bands at 634 k-points) on 16 vCPUs, summing to 2.4 min.", "BoltzTraP2, band interpolation and Boltzmann transport, 4 runs (12 atoms, 5 bands): from 5 s (72 irreducible k-points) to 12 s (1,269 irreducible k-points) on 4 vCPUs (AMD EPYC), summing to 28 s.", "Together these used 40 vCPU-minutes."]}}